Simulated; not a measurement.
{"material": "amorphous In₅₉Zn₄₁ oxide", "nominal_atomic_percent": {"In": 25.71, "O": 56.43, "Zn": 17.86}, "how_its_cells_were_made": "The learned potential PET-MAD-S 1.6 cooled 6 melts of about 101 atoms (starting temperature 2900 to 3500 K) at 64 to 200 K/ps, with its pressure corrected to DFT's, to 45% of their starting temperature, and then to 300 K in a few ps. VASP, in r²SCAN+rVV10 without spin, then relaxed each glass's atoms and volume at 0 K. Springs kept the hot anions from pairing. So fast a quench leaves more disorder than a real glass has, and the composition may really crystallise or unmix.", "cell": "Number 5 of 6. One cell's values scatter about the glass's.", "atoms_in_the_cell": {"In": 26, "O": 57, "Zn": 18}, "structure": {"method": "A learned potential's quench, last relaxed in r²SCAN+rVV10 by our DFT code.", "cubic_cell_side_angstrom": 10.945, "positions_angstrom": {"In": [[2.14, 4.04, 5.8], [5.07, 10.03, 7.13], [9.95, 6.88, 9.67], [4.6, 6.37, 3.51], [2.26, 4.9, 8.97], [0.9, 10.86, 1.95], [10.43, 10.52, 10.0], [10.49, 3.4, 8.21], [4.87, 2.19, 7.78], [9.17, 9.56, 4.16], [1.27, 6.8, 3.13], [8.7, 2.01, 3.33], [4.94, 6.94, 9.47], [8.41, 0.95, 7.14], [0.92, 3.48, 2.99], [1.98, 0.32, 7.68], [4.81, 5.31, 6.73], [3.83, 1.72, 2.13], [1.98, 7.98, 8.42], [0.02, 1.03, 5.41], [7.46, 9.18, 9.45], [3.59, 10.47, 10.28], [7.36, 4.03, 9.3], [8.34, 6.54, 3.82], [10.25, 4.37, 0.52], [7.44, 6.95, 6.89]], "O": [[3.17, 6.59, 1.97], [6.37, 5.62, 8.31], [4.68, 0.52, 0.77], [3.1, 9.36, 7.4], [0.23, 1.56, 7.5], [7.56, 4.21, 0.44], [6.05, 2.45, 9.43], [1.12, 5.02, 1.58], [0.62, 9.71, 8.48], [3.4, 3.79, 7.49], [8.73, 5.55, 5.73], [3.03, 1.35, 9.23], [5.78, 6.65, 5.4], [7.12, 3.34, 3.69], [5.28, 8.33, 2.84], [2.74, 10.85, 2.95], [5.38, 10.56, 9.13], [8.49, 2.97, 7.81], [1.59, 2.37, 4.67], [3.74, 0.95, 6.66], [7.66, 0.2, 3.4], [3.39, 8.37, 10.17], [2.81, 7.75, 4.29], [7.04, 10.25, 0.32], [6.16, 8.32, 7.94], [1.56, 10.62, 5.63], [0.92, 8.48, 1.73], [4.49, 3.74, 2.05], [1.52, 10.83, 10.87], [1.1, 6.67, 9.83], [9.44, 4.85, 9.47], [7.88, 8.21, 5.14], [6.54, 7.53, 10.74], [9.47, 8.72, 10.55], [8.95, 7.78, 8.07], [9.92, 3.27, 2.28], [9.55, 10.39, 6.06], [4.66, 1.62, 4.02], [10.27, 7.4, 3.93], [3.47, 6.5, 7.9], [4.87, 9.89, 5.01], [0.68, 7.67, 6.64], [10.0, 0.46, 0.88], [6.73, 5.97, 2.63], [0.79, 3.49, 9.98], [6.0, 3.54, 6.38], [6.49, 0.63, 6.52], [9.19, 2.22, 5.36], [1.81, 2.12, 1.62], [9.47, 6.3, 0.86], [8.65, 10.85, 8.9], [8.36, 8.68, 2.36], [3.81, 5.26, 10.31], [3.9, 4.75, 4.78], [0.77, 4.79, 7.27], [10.44, 0.24, 3.5], [0.91, 5.12, 4.45]], "Zn": [[6.42, 8.76, 1.41], [7.92, 3.72, 5.88], [5.31, 3.34, 4.51], [6.12, 0.47, 4.58], [3.18, 4.84, 1.11], [2.19, 7.56, 0.51], [2.1, 8.76, 5.71], [3.68, 9.28, 3.35], [6.42, 3.99, 1.98], [7.51, 6.16, 0.76], [1.77, 1.92, 10.6], [3.06, 0.73, 4.83], [9.98, 8.1, 1.45], [6.16, 0.87, 10.47], [6.08, 8.51, 4.65], [10.24, 8.99, 7.17], [8.43, 10.61, 1.55], [10.73, 6.12, 5.83]]}}, "density": {"method": "The volume that VASP's r²SCAN+rVV10 gave after the learned potential's quench.", "known_error": "It was 4% from the measured density (root mean square) in 45 oxide glasses and dense films.", "g_per_cm3": 6.43}, "thermal_conductivity": {"method": "Calculated by the harmonic theory of Allen and Feldman, in r²SCAN+rVV10 without spin, by our plane-wave PAW DFT code. That relaxed the cell's atoms again at its volume, to 0.003 eV/Å, and found its force constants by perturbation theory, at 500 eV and Γ. They were interpolated to 4×4×4 wavevectors, with the long-ranged forces of the Born charges. A mode's diffusivity sums its couplings to the others by the heat flux, and we gave that sum's delta function a Gaussian's standard deviation of 0.93 meV, which is four spacings of the lower half of the modes. The modes have Bose–Einstein statistics, and the structure is frozen at every temperature. Anharmonicity, the long free paths of sound waves, any electrons' heat and a film's interfaces are left out.", "known_error": "It usually reads low, and it failed its check on films. For about 55 bulk oxide glasses at room temperature, it gave a median 0.8 of the measured value, and 0.65 to 1.1 for eight in ten. About a quarter of those were measured as diffusivities, which we multiplied by our own heat capacities. For 19 oxide and nitride films the median was 0.8 too, but that range was 0.5 to 1.6, and it predicted the changes between one laboratory's films no better than assuming none. In–Zn and In–Ga–Zn oxides read 0.45 to 0.75, and no oxide of Hf or Zr could be checked. Other temperatures are nearly unchecked, and the cold values can be much lower still, as Si₃N₄'s was at 100 K.", "at_300_k_w_per_m_k": 0.772, "along_x_y_and_z_at_300_k_w_per_m_k": [0.808, 0.709, 0.8], "by_temperature_w_per_m_k": {"100 K": 0.45, "150 K": 0.583, "200 K": 0.672, "250 K": 0.732, "300 K": 0.772, "400 K": 0.821, "500 K": 0.846, "600 K": 0.861}}, "dielectric_response": {"method": "Perturbation theory in r²SCAN+rVV10 by our DFT code, on a shifted 2×2×2 mesh, with the ions' part from the harmonic modes at Γ. One soft mode can dominate that part in a cell.", "known_error": "These weren't themselves checked against measurements. In 356 oxide cells both constants were a median 2% above those of a method in VASP, whose static constant erred by about 25% against measured oxides. That one was 1.6 to 1.8 times too high for five of nine films with much La or Zr, and only 0.4 to 0.6 of the four highest measured constants, those of Nb₂O₅, SrTa₂O₆, LaLuO₃ and a bismuth borate.", "electronic_dielectric_constant": 4.54, "static_dielectric_constant": 16.3, "mean_born_charges_e": {"In": 3.21, "O": -2.13, "Zn": 2.12}}, "notes_on_the_results": {"remarks": ["1 of the 6 melts showed Bragg peaks at first, and ended amorphous only when cooled again, faster."]}, "run_times": ["r²SCAN+rVV10 relaxation, perturbation theory with a field and Allen–Feldman sums in our DFT code (101 atoms): 702 s on 16 vCPUs (AMD EPYC)."]}